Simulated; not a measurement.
{"formula": "Ru2Si3", "space_group": "P-4c2", "property": "lattice thermal conductivity", "of": {"temperature_K": 300}, "method": {"name": "the phonons' Boltzmann equation with three-phonon, four-phonon and isotope scattering, and wave-like tunnelling between branches, on forces from r²SCAN", "program": "The DFT code, phono3py 4.13 and FourPhonon 1.3, with our own scripts for the force constants", "known_error": "In our tests near 300 K, some in PBEsol, crystals that were too anharmonic for this method or had imaginary modes came out at 0.3 to 4 times the measured value."}, "notes": ["An element's sites are numbered in the order in which the structure lists them.", "Wavevectors q are in the reciprocal axes of the conventional cell.", "The remaining notes are on the crystal's structure and ground state.", "A real form can lie above another if it is made at high pressure or temperature. DFT can also misrank two forms, as r²SCAN puts rutile above anatase, and hcp Co above bcc.", "In an intermetallic compound, boride, carbide or silicide of a transition metal, the gap in r²SCAN can be too wide as well as too narrow."], "caution": "Some of these results are doubtful; see the notes after them.", "structure": {"cell": {"a": 5.568, "c": 8.861}, "sites": [["Ru", "2a", 0, 0, 0.25], ["Ru", "2d", 0.5, 0.5, 0], ["Ru", "4i", 0, 0.5, 0.1275], ["Si", "4e", 0.3286, 0.3286, 0.25], ["Si", "8j", 0.1443, 0.2963, 0.907]], "relaxed_in": "r²SCAN", "starting_structure": "a calculated one from the Materials Project"}, "values": {"conductivity_W_per_m_K": null}, "ground_state": {"method": "r²SCAN", "program": "dft", "energy_above_hull_meV_per_atom": 27, "magnetic_order": "none"}, "notes_on_the_results": {"notes": ["The conductivity isn't settled, since at 300 K the calculated widths of its phonons are on average 18.9% of their frequencies, counting none as over 100%, and we trust this perturbation theory only up to 8%. The fitted force constants give no imaginary phonon.", "The solution itself came to 1.02 W/(m K), as a mean over directions. That and the figures below may be far off, and count as no values. In our tests, crystals that were too anharmonic mostly came out at 0.4 to 0.9 times their measured conductivities, but CuI at 4 times. The force constants were fitted to the forces in 70 randomly displaced supercells, with Born charges found by perturbation theory with r²SCAN.", "By direction, the solution came to 1.08 W/(m K) in the plane of a and b, and 0.90 along c.", "The heat capacity is 2.58 MJ/(m³ K). In displacements as large as classical thermal motion's, the cubic forces are 12% of the harmonic ones. The strongest bonds set that figure, which says little of a loosely held atom. Over all the modes, most of which carry little heat, the phonons' widths are on average 18.9% of their frequencies. Four-phonon collisions make 18% of the scattering of those that carry the heat.", "Half of the heat is carried by phonons below 186 cm⁻¹, and nine tenths below 365, in a spectrum that reaches 526 and whose widest gap runs from 387 to 443. Half is carried by free paths of over 0.80 nm, in modes that hold 4.7% of the heat capacity. Half is carried by phonons that are faster than 1.8 km/s, and half by those that live longer than 0.61 ps. These medians follow whichever modes still carry the heat, so more scattering can raise them.", "By frequency, in steps of 50 cm⁻¹ from zero, the shares of the heat are 20, 11, 12, 13, 16, 9, 7, 3, 0 and 6%, with 2% above 500. By branch, counted from the lowest at each wavevector, the first 6 carry 10, 4, 14, 1, 3 and 3%, and the other 54 together 65%.", "These are the 8 modes with the largest shares of the heat on this mesh of 405 wavevectors, each with its number of equivalent wavevectors, its frequency, speed and lifetime, and their joint share: branch 3 at q = (1/9, 0, 0), ×4, 48 cm⁻¹, 7.0 km/s, 2.2 ps, 7.3%; branch 3 at q = (0, 0, 1/5), ×2, 52 cm⁻¹, 6.6 km/s, 3.3 ps, 5.5%; branch 1 at q = (1/9, 0, 1/5), ×8, 39 cm⁻¹, 3.6 km/s, 2.7 ps, 4.4%; branch 1 at q = (1/9, 0, 0), ×4, 27 cm⁻¹, 4.0 km/s, 3.6 ps, 3.8%; branch 10 at q = (1/3, 1/9, 0), ×8, 145 cm⁻¹, 4.9 km/s, 0.72 ps, 1.4%; branch 17 at q = (4/9, 0, 1/5), ×8, 186 cm⁻¹, 4.2 km/s, 0.95 ps, 1.3%; branch 2 at q = (1/9, 0, 0), ×4, 28 cm⁻¹, 4.0 km/s, 1.1 ps, 1.2%; branch 5 at q = (1/9, 1/9, 0), ×4, 69 cm⁻¹, 6.5 km/s, 0.46 ps, 1.1%. The modes nearest Γ also stand for the longer waves that the mesh misses, so their shares, and those of the lowest frequencies, depend on the mesh. The four-phonon rates are sampled at random, so the lifetime and share of a mode that is scattered mostly that way can be far off.", "It would be 10% higher without four-phonon scattering, 1% higher with one isotope of each element, and the same by relaxation times. Tunnelling between modes gives 62% of it, or 0.63 W/(m K), which is left out of the shares of the heat above. Our own correction for the longest sound waves, which phono3py's mesh samples poorly, gives 4% of the conductivity. In grains of 100 nm, whose walls scatter every phonon, it is 1.00 W/(m K), or 98% as much. That includes 0.63 W/(m K) of tunnelling, which was calculated again with the walls' scattering added to the modes' widths. Of the heat in those grains, tunnelling aside, half is carried below 190 cm⁻¹ and nine tenths below 370, and the lowest three branches carry 25%. With tunnelling, the conductivity within such a grain is 1.07 W/(m K) along a, 1.07 along b and 0.88 along c. Tunnelling isn't calculated again for the mean values without four-phonon scattering and with one isotope of each element, but is held at 0.63 W/(m K).", "By the fitted force constants, the lowest optical mode at Γ is 64 cm⁻¹, with 93% of its kinetic energy on Si (83% on Si2); and the lowest mode of the waves that double the cell, at M, is 1 cm⁻¹, with 96% of its kinetic energy on Si (93% on Si2). Under 40 cm⁻¹ the fit can be off by tens of cm⁻¹, and can hide a weak instability. A mode can be low because its atoms are heavy, so these shares needn't show which atom is held most loosely.", "At 300 K its phonons are strongly damped. Heat then also shifts their frequencies, which is left out, and can change the value by a third or more.", "In its harmonic spectrum, by frozen waves, a mode at Γ or on the zone's boundary is too soft, beside the calculation's noise, to be sure of its frequency or that it's real.", "The remaining notes are on the crystal's structure and ground state.", "The crystal lies 27 meV per atom above another structure of this formula, one from the Materials Project in space group Pbcn."]}, "run_times": {"this_property": ["Drawing of randomly displaced supercells: 3 s on 4 vCPUs (AMD EPYC).", "r²SCAN single point, 54 runs: from 13 s (60 atoms, 6 k-points) to 3.0 min (100 atoms, 12 k-points) on 4 vCPUs, summing to 55 min.", "r²SCAN single point, 12 runs: from 7 s (60 atoms, 12 k-points) to 51 s (80 atoms, 6 k-points) on 16 vCPUs, summing to 3.5 min.", "r²SCAN single point, 8 runs: from 3 s to 3 s (both of those: 100 atoms, 2×2×2 k-mesh) on one H100 GPU, summing to 26 s.", "r²SCAN DFPT permittivity and Born charges with their ground state (20 atoms, 150 k-points, further k-points of its own for the field's response): 53 s on 16 vCPUs (AMD EPYC).", "phono3py and FourPhonon, phonon Boltzmann transport with three-phonon scattering and randomly sampled four-phonon processes, after a fit of force constants to given forces (20 atoms, 405 three-phonon q-points): 2.6 min on 16 vCPUs (AMD EPYC).", "Together these used 5.5 vCPU-hours and 26 s of an H100."]}}